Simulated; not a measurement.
{"material": "amorphous SiO₂/largely crystalline HfO₂ with an oxide layer of 50% Ta and 50% Y, at 3.6×10¹⁴ cations/cm²", "family": "thinner and thicker dipole layers between amorphous silica and largely crystalline hafnia", "design": {"dopant": "Y", "codopant": "Ta", "share": 50, "cations": 4}, "added_cations_1e14_per_cm2": {"Ta": 1.81, "Y": 1.81}, "method": "Learned potentials made this structure. NEP89 quenched the two films, and PET-MAD relaxed them, and then, with every mass set to 25 u, melted the middle of the stack at 5000 K, held it at 3200 K for 4.5 ps, cooled it to 1400 K in 9 ps and then to 100 K, and relaxed it. r²SCAN at 500 eV (PAW, Γ point, dipole correction) then relaxed it for up to 12 steps, towards 0.12 eV/Å. Atoms tagged 0 stayed where the potentials put them, and those tagged 2 moved as one body. The undoped stacks' and crystalline oxides' values were calculated beforehand in the DFT code, with the same PAW files. A threshold shift is the vacuum step of a blank, which is the same stack with a layer of HfO₂, less this stack's. The blank's layer has as many cations as this one. What HSE06 adds to the blank is taken from a blank with eight. No cell was tested for whether bonds still join the silica to the hafnia.", "check_against_measurements": "At this dose the method failed its check. With La, Al and Y, mean shifts from the blank were 0.165 V off, where predicting no shift gives 0.166, though the three came out in the measured order. From the stack with no layer, which wasn't the check's zero, they were 0.05 V off. The measured values were interpolated or scaled from other doses, and the other elements and quantities are unchecked at this one. Measured with Ta alone, in other stacks: about +0.1 V from a cap of unknown dose (Sato et al., VLSI Symposium 2008). Measured with Y alone, in other stacks: −0.14 V for 0.1 nm of its oxide, and −0.22 V for 0.7 nm (Zheng et al., IEEE Transactions on Electron Devices, 2022).", "limits": "There is no silicon channel, gate metal or fixed charge, and the layer was put at the interface by hand. The potentials have no explicit long-range electrostatics. PET-MAD's energies favour large dipoles more than r²SCAN's do, so it probably exaggerates differences between layers. The slab's free faces can set its gap. The melt's height is fixed by an assumed volume for each oxide, which the added thickness mostly repeats.", "note": "This is one small glass. Its step scatters from glass to glass by 0.6 to 1.2 V, depending on the layer, so only the mean of many is a prediction. A state's shares are as the DFT code divides it among the atoms, and another division would give other shares.", "zero_of_the_shifts": "The blank only adds HfO₂ to HfO₂, which should shift nothing, yet its vacuum step lies 0.21 ± 0.05 V from that of the stack with no layer, for an unknown cause. So the zero of these shifts is unsure by about that much, and those from the blank were mostly more negative than the measured ones. This layer's mean shift is negative from the blank and positive from the stack with no layer, so the calculation doesn't show which way it moves a threshold.", "threshold_shift_of_all_cells_V": {"mean": -0.13, "standard_error": 0.082, "cells": 127, "mean_from_the_stack_with_no_layer": 0.084}, "r2SCAN": {"vacuum_step_hafnia_less_silica_eV": -0.956, "slab_gap_eV": 4.227, "highest_filled_state_shares": {"O": 0.95, "Si": 0.0, "Hf": 0.03, "Ta": 0.01, "Y": 0.01}, "lowest_empty_state_shares": {"O": 0.41, "Si": 0.0, "Hf": 0.55, "Ta": 0.03, "Y": 0.01}, "threshold_shift_V": -1.036, "largest_force_left_eV_per_angstrom": 0.089, "dopants": {"Ta": {"effective_coordination_number": 4.33, "oxygen_bond_angstrom": 1.903, "share_of_its_oxygens_on_Si": 0.2, "share_of_its_oxygens_on_Hf": 0.7}, "Y": {"effective_coordination_number": 4.93, "oxygen_bond_angstrom": 2.242, "share_of_its_oxygens_on_Si": 0.0, "share_of_its_oxygens_on_Hf": 0.91}}, "Si_O_Si_bridges": 45, "oxygens_on_one_Si": 6, "O_O_bonds": 0}, "structure_from_the_learned_potentials": {"cell_angstrom": [10.5, 10.5, 28.0], "elements": "O O O Si O Si O Si O O O Si Si O Si O Si O O Si O O O Si Si O O O Si Si O Si O Si O Si O Si O Si O O Si O Si O O O O Si O O O O O O O O O O Si O Si O Si O O O O O Si O Hf Hf O Hf O O O O O O Hf O Hf Hf O Hf O Hf O O O O O Hf Hf Hf O O Hf O Hf O O O O Hf Hf O O O Hf O O O Hf O O Hf O O O Hf O O O O O O Hf O Hf O O O Hf O O Hf O O Hf O O O Ta O O Y O O O Ta O Y", "tags": "111010011010001111101001000000111001010101100100101101010011110010001110222112122122121111221112111212121121212122121122212221212111212212121221111111111111", "positions_angstrom": [[2.536, 5.833, 9.934], [0.924, 10.447, 12.629], [4.439, 0.239, 9.805], [3.048, 6.274, 8.493], [5.971, 6.502, 10.165], [3.704, 4.766, 6.028], [3.866, 1.414, 7.538], [4.945, 0.332, 11.352], [8.448, 7.762, 11.234], [5.513, 8.206, 5.413], [2.775, 8.515, 12.517], [8.765, 9.824, 6.346], [5.03, 0.634, 8.355], [2.208, 0.648, 5.589], [9.291, 7.176, 12.484], [5.204, 9.308, 11.89], [5.761, 7.589, 8.993], [8.179, 10.359, 11.507], [8.489, 1.72, 9.852], [8.962, 6.721, 6.537], [8.378, 0.399, 14.73], [8.94, 5.704, 7.817], [10.147, 10.12, 5.501], [1.341, 9.033, 11.947], [7.987, 1.631, 8.332], [7.657, 6.452, 5.566], [0.04, 3.918, 8.974], [5.44, 9.821, 7.464], [5.764, 9.775, 5.856], [8.961, 4.293, 8.613], [1.44, 9.322, 10.324], [8.234, 9.118, 10.384], [0.699, 1.219, 9.287], [3.611, 1.467, 5.938], [2.461, 5.691, 5.425], [4.352, 8.274, 12.844], [8.666, 0.412, 7.536], [8.178, 4.437, 11.679], [1.766, 6.825, 7.672], [0.564, 10.084, 9.156], [6.324, 6.992, 7.61], [8.218, 4.465, 10.053], [2.904, 4.539, 10.814], [6.371, 1.542, 8.405], [6.106, 6.777, 6.005], [6.191, 1.369, 11.254], [8.414, 3.063, 7.683], [5.112, 5.533, 5.602], [0.305, 7.805, 12.364], [1.471, 6.856, 6.063], [6.837, 8.817, 9.509], [9.555, 9.479, 9.484], [4.819, 0.511, 5.261], [2.324, 4.868, 12.266], [8.879, 8.308, 6.942], [4.519, 4.459, 11.013], [3.632, 4.993, 7.648], [3.628, 3.132, 5.615], [9.241, 5.52, 12.324], [8.226, 2.805, 12.167], [7.786, 1.445, 11.285], [4.722, 8.474, 14.401], [1.202, 9.896, 6.008], [1.726, 8.403, 5.528], [5.49, 5.689, 11.454], [1.096, 9.805, 7.612], [4.09, 7.516, 8.691], [7.354, 10.024, 5.529], [6.738, 4.981, 12.178], [2.352, 3.216, 10.054], [0.791, 2.74, 9.878], [10.402, 6.494, 5.795], [4.068, 9.331, 22.305], [9.324, 9.326, 22.317], [5.214, 0.578, 22.739], [2.686, 9.15, 18.542], [0.288, 2.68, 11.425], [0.288, 2.326, 20.92], [3.873, 4.591, 18.108], [5.54, 5.83, 20.92], [5.21, 4.081, 22.734], [1.432, 7.64, 19.129], [4.064, 5.828, 22.304], [8.07, 2.327, 20.734], [0.786, 1.849, 13.111], [1.406, 0.578, 21.202], [1.524, 3.972, 19.16], [4.223, 7.71, 16.166], [9.376, 0.198, 18.48], [5.696, 3.837, 16.738], [0.291, 9.328, 20.922], [8.066, 5.83, 20.733], [2.105, 0.571, 18.887], [3.013, 6.446, 15.187], [2.458, 2.619, 13.825], [1.4, 7.577, 21.198], [2.737, 4.748, 14.15], [5.66, 0.428, 17.214], [6.775, 7.614, 19.095], [2.774, 0.583, 22.677], [0.398, 3.802, 16.218], [10.468, 7.573, 22.732], [5.571, 6.097, 18.639], [5.21, 7.579, 22.735], [2.306, 8.422, 16.678], [6.738, 0.412, 19.001], [8.028, 0.579, 22.695], [8.05, 2.454, 15.042], [4.065, 2.328, 22.307], [5.55, 6.172, 16.654], [2.813, 5.825, 20.715], [3.847, 7.174, 18.471], [1.402, 4.076, 21.2], [2.819, 9.339, 20.717], [4.637, 2.135, 17.773], [5.546, 9.331, 20.925], [2.816, 2.48, 18.479], [4.452, 0.706, 15.471], [2.771, 4.08, 22.673], [9.322, 2.324, 22.317], [0.285, 5.825, 20.917], [9.228, 3.069, 16.861], [8.025, 7.579, 22.69], [6.656, 4.079, 21.216], [10.467, 4.075, 22.734], [0.047, 9.233, 15.02], [2.818, 2.326, 20.716], [9.205, 8.172, 16.935], [2.771, 7.58, 22.667], [0.871, 5.036, 14.672], [8.166, 9.194, 18.431], [6.524, 4.28, 18.674], [9.32, 5.824, 22.316], [4.339, 3.705, 15.07], [8.024, 4.078, 22.69], [8.074, 9.336, 20.734], [2.257, 5.784, 18.591], [10.472, 0.576, 22.737], [4.723, 6.708, 12.47], [6.66, 0.58, 21.219], [8.65, 7.687, 13.91], [5.544, 2.329, 20.926], [6.655, 7.58, 21.217], [1.873, 2.698, 16.754], [0.829, 5.596, 17.178], [6.255, 2.086, 13.95], [8.76, 9.139, 15.251], [7.155, 9.594, 16.681], [10.084, 2.632, 14.478], [0.813, 7.255, 15.686], [4.456, 9.389, 17.562], [7.136, 4.168, 15.449], [6.917, 2.0, 16.716], [4.45, 1.912, 14.135], [3.979, 1.028, 12.445], [8.364, 2.024, 18.529]]}, "structure_after_r2SCAN": {"cell_angstrom": [10.5, 10.5, 28.0], "elements": "O O O Si O Si O Si O O O Si Si O Si O Si O O Si O O O Si Si O O O Si Si O Si O Si O Si O Si O Si O O Si O Si O O O O Si O O O O O O O O O O Si O Si O Si O O O O O Si O Hf Hf O Hf O O O O O O Hf O Hf Hf O Hf O Hf O O O O O Hf Hf Hf O O Hf O Hf O O O O Hf Hf O O O Hf O O O Hf O O Hf O O O Hf O O O O O O Hf O Hf O O O Hf O O Hf O O Hf O O O Ta O O Y O O O Ta O Y", "tags": "111010011010001111101001000000111001010101100100101101010011110010001110222112122122121111221112111212121121212122121122212221212111212212121221111111111111", "positions_angstrom": [[2.536, 5.789, 9.924], [0.743, 10.239, 12.579], [4.403, 0.126, 9.747], [3.048, 6.274, 8.493], [5.975, 6.403, 10.105], [3.704, 4.766, 6.028], [3.866, 1.414, 7.538], [4.855, 0.189, 11.305], [8.433, 7.652, 11.142], [5.513, 8.206, 5.413], [2.697, 8.392, 12.461], [8.765, 9.824, 6.346], [5.03, 0.634, 8.355], [2.208, 0.648, 5.589], [9.24, 7.009, 12.381], [5.133, 9.194, 11.908], [5.75, 7.548, 8.999], [8.148, 10.264, 11.492], [8.452, 1.647, 9.86], [8.962, 6.721, 6.537], [8.069, 0.107, 14.648], [8.94, 5.704, 7.817], [10.147, 10.12, 5.501], [1.263, 8.871, 11.889], [7.987, 1.631, 8.332], [7.657, 6.452, 5.566], [0.04, 3.918, 8.974], [5.44, 9.821, 7.464], [5.764, 9.775, 5.856], [8.961, 4.293, 8.613], [1.391, 9.216, 10.281], [8.212, 9.042, 10.354], [0.642, 1.17, 9.274], [3.611, 1.467, 5.938], [2.461, 5.691, 5.425], [4.26, 8.117, 12.801], [8.666, 0.412, 7.536], [8.111, 4.31, 11.641], [1.766, 6.825, 7.672], [0.53, 10.036, 9.145], [6.324, 6.992, 7.61], [8.159, 4.375, 10.02], [2.89, 4.451, 10.752], [6.371, 1.542, 8.405], [6.106, 6.777, 6.005], [6.111, 1.214, 11.222], [8.414, 3.063, 7.683], [5.112, 5.533, 5.602], [0.26, 7.615, 12.304], [1.471, 6.856, 6.063], [6.793, 8.781, 9.518], [9.518, 9.428, 9.451], [4.819, 0.511, 5.261], [2.304, 4.7, 12.217], [8.879, 8.308, 6.942], [4.505, 4.352, 10.899], [3.632, 4.993, 7.648], [3.628, 3.132, 5.615], [9.211, 5.366, 12.242], [8.103, 2.686, 12.148], [7.698, 1.328, 11.252], [4.558, 8.197, 14.383], [1.202, 9.896, 6.008], [1.726, 8.403, 5.528], [5.452, 5.584, 11.378], [1.096, 9.805, 7.612], [4.09, 7.516, 8.691], [7.354, 10.024, 5.529], [6.691, 4.893, 12.137], [2.311, 3.14, 9.999], [0.747, 2.693, 9.859], [10.402, 6.494, 5.795], [3.702, 8.889, 22.178], [8.959, 8.884, 22.19], [4.849, 0.136, 22.612], [2.342, 8.732, 18.428], [0.193, 2.603, 11.384], [-0.077, 1.884, 20.794], [3.546, 4.186, 17.977], [5.175, 5.388, 20.793], [4.845, 3.639, 22.608], [1.093, 7.208, 19.004], [3.698, 5.386, 22.178], [7.705, 1.884, 20.608], [0.489, 1.621, 13.039], [1.04, 0.136, 21.076], [1.167, 3.547, 19.023], [3.94, 7.349, 16.075], [9.024, -0.22, 18.33], [5.361, 3.42, 16.688], [-0.074, 8.886, 20.795], [7.7, 5.388, 20.607], [1.73, 0.148, 18.775], [2.73, 6.152, 15.054], [2.164, 2.322, 13.726], [1.035, 7.135, 21.072], [2.448, 4.432, 14.111], [5.332, 0.032, 17.082], [6.437, 7.197, 18.967], [2.409, 0.141, 22.551], [0.064, 3.443, 16.134], [10.102, 7.13, 22.606], [5.228, 5.691, 18.535], [4.845, 7.136, 22.609], [1.993, 8.04, 16.569], [6.395, -0.018, 18.872], [7.663, 0.136, 22.569], [7.733, 2.156, 14.974], [3.7, 1.886, 22.18], [5.22, 5.8, 16.566], [2.448, 5.383, 20.589], [3.523, 6.787, 18.387], [1.036, 3.634, 21.073], [2.454, 8.897, 20.591], [4.271, 1.694, 17.675], [5.18, 8.889, 20.799], [2.442, 2.035, 18.354], [4.172, 0.346, 15.317], [2.405, 3.637, 22.547], [8.957, 1.882, 22.19], [-0.08, 5.383, 20.79], [8.897, 2.72, 16.797], [7.66, 7.137, 22.564], [6.29, 3.637, 21.09], [10.102, 3.633, 22.608], [-0.209, 9.021, 15.06], [2.452, 1.884, 20.59], [8.884, 7.771, 16.816], [2.406, 7.138, 22.541], [0.569, 4.69, 14.57], [7.818, 8.773, 18.315], [6.168, 3.852, 18.603], [8.954, 5.382, 22.189], [4.023, 3.359, 15.03], [7.659, 3.635, 22.564], [7.709, 8.894, 20.608], [1.937, 5.362, 18.478], [10.106, 0.133, 22.611], [4.654, 6.6, 12.347], [6.294, 0.137, 21.093], [8.544, 7.449, 13.798], [5.179, 1.886, 20.8], [6.29, 7.137, 21.09], [1.526, 2.301, 16.62], [0.531, 5.238, 17.054], [5.964, 1.816, 13.854], [8.503, 8.864, 15.181], [6.843, 9.21, 16.546], [9.768, 2.345, 14.418], [0.471, 6.928, 15.597], [4.118, 9.018, 17.466], [6.796, 3.834, 15.411], [6.583, 1.628, 16.625], [4.16, 1.621, 14.045], [3.778, 0.87, 12.287], [8.027, 1.613, 18.423]]}, "run_times": ["melt and quench of 2 cells with the learned potential PET-MAD, 64 runs (156 atoms): 2,221 to 5,518 s each on 4 vCPUs (AMD EPYC, Intel Xeon).", "r²SCAN relaxation, 127 runs (156 atoms): 96 to 543 s each on 16 vCPUs (AMD EPYC, Intel Xeon).", "HSE06 single point, 4 runs (156 atoms): 345 to 803 s each on 16 vCPUs (AMD EPYC, Intel Xeon)."]}